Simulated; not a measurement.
{"formula": "Mg4ZnO5", "space_group": "C2/m", "property": "point defect", "of": {"defect": "interstitial O"}, "method": {"name": "HSE06 supercell at one k-point, with the atoms held where r²SCAN left them after a search in PBEsol, and corrected for its size", "program": "VASP 6.6.1, with our DFT code for the band gap and the permittivities, and pydefect 0.10.1 for the correction", "known_error": "This sort of defect wasn't checked systematically, but donors' levels deeper than 0.1 eV were 0.3 eV from measured ones on average, and anion vacancies' 0.5 eV."}, "notes": ["Charges from +2 to −2 were calculated, in a supercell of 100 atoms whose images lie 9.9 Å apart. There, at one mean-value k-point, away from Γ, VASP relaxed 16 defect structures with PBEsol, and then, with r²SCAN, the best at each charge that the defect held. A relaxation stops, often at its first step in the second functional, once it is predicted to gain under 4 meV more in the first or 8 meV in the second, and that gain is counted. One that runs out of steps may have up to 50 meV left. The size correction (after Kumagai and Oba) uses a static permittivity of 11.5 to 12.3 by axis.", "Each charge's spin was chosen at a k-point that splits degenerate levels, and in PBEsol unless another came close there, so a higher one may be the true one. Only its likeliest places were calculated, so a lower one may have been missed. Only the nearest neighbours are listed, so longer bonds may be left out.", "The remaining notes are on the crystal's structure and ground state.", "The gap in r²SCAN is typically 20 to 30% too narrow, by our tests."], "caution": "Some of these results are doubtful; see the notes after them.", "structure": {"cell": {"a": 9.89, "b": 2.984, "c": 7.304, "beta": 119.53}, "sites": [["Mg", "4i", 0.2017, 0, 0.7996], ["Mg", "4i", 0.4016, 0, 0.602], ["Zn", "2a", 0, 0, 0], ["O", "2c", 0, 0, 0.5], ["O", "4i", 0.2013, 0, 0.303], ["O", "4i", 0.3974, 0, 0.1022]], "relaxed_in": "r²SCAN", "starting_structure": "a calculated one from the Alexandria database"}, "values": {"host_band_gap_eV": 5.4, "stable_charges": [0, -2], "transition_levels": [{"charges": "0/-2", "above_valence_band_eV": 4.29, "below_conduction_band_eV": 1.11}]}, "ground_state": {"method": "r²SCAN", "program": "our DFT code", "energy_above_hull_meV_per_atom": 18, "magnetic_order": "none"}, "notes_on_the_results": {"notes": ["VASP then ran HSE06 on four of the defect's structures and on the perfect cell, with the atoms held. Those are the states that were stable in r²SCAN or might become so, and the hybrid hasn't tested any other charge. The valence-band top is the perfect cell's highest level, moved by r²SCAN's step from its k-point to the true top, and the gap of 5.4 eV is HSE06's by our DFT code.", "A carrier is widely spread in the hybrid. In so small a cell its exchange with itself and the size correction then make its level too deep, so that isn't settled.", "A charge of +1 isn't counted, since its last carriers are probably the band's own, which only so small a cell holds near the defect.", "As the Fermi level rises through the gap, the defect's charge seems to go from +1 to 0, then −2. (+1/0) isn't settled, and came out 0.15 eV above the valence-band top and 5.24 eV below the conduction-band bottom. (0/−2) lies 4.29 eV above the valence-band top and 1.11 eV below the conduction-band bottom. It takes more than one electron at once (negative U), and there the charge −1 lies 0.34 eV higher.", "Counting from the valence-band top, the study from r²SCAN's energies, in the same gap, has (0/−2) at 4.27 eV.", "At a charge of −2, it has 2 Zn at 1.82 Å and 2 Mg at 1.86 Å. At a charge of 0, it has 1 O at 1.44 Å, and one O atom has moved 0.7 Å away from it. At a charge of +1, with one unpaired electron and 65% of the atoms' spin on six O, it has 1 O at 1.42 Å, and one O atom has moved 0.7 Å away from it.", "At a charge of +1, HSE06 leaves a force of 1.6 eV/Å, net of any in the perfect cell, on an atom, so that state might gain up to some tenths of an eV by relaxing. At a charge of +1 a carrier has a wide orbital, which in so small a cell gains up to 0.14 eV too much by exchange with itself, so it may be bound that much less.", "HSE06 often makes so wide a gap too narrow, by a few tenths of an eV or, in the widest, by over 2 eV, so levels may lie further from one edge or both than is given, and one just inside the true gap may be missed."]}, "run_times": {"this_property": ["Our DFT code, r²SCAN single point (10 atoms, 108 k-points): 5 s on 4 vCPUs (Intel Xeon 6975P-C).", "Our DFT code, HSE06 single point with band energies (10 atoms, 81 k-points, bands at 4 k-points): 25 s on 16 vCPUs (AMD EPYC).", "Our DFT code, r²SCAN single point with band energies (10 atoms, 225 k-points, bands at 4 k-points): 6 s on 4 vCPUs (AMD EPYC 9R45).", "Our DFT code, r²SCAN DFPT Γ-point phonons, permittivity and Born charges with their ground state (10 atoms, 108 k-points, further k-points of its own for the field's response): 68 s on 4 vCPUs (Intel Xeon Platinum 8488C).", "pydefect, finite-size charge corrections, 18 runs: 2 to 4 s each on 4 vCPUs (AMD EPYC), summing to 50 s.", "Its runs, timed or not, include those on the perfect crystal, and the semilocal search for the defect's structures."]}}